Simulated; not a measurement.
{"formula": "Hg3CdS4", "space_group": "Pmn2_1", "property": "point defect", "of": {"defect": "Cd on Hg's site", "site": ["Hg", "2a", 0, 0.1672, 0]}, "method": {"name": "r²SCAN+rVV10 supercell at one k-point, searched from several starting structures in PBEsol, corrected for its size, and set against HSE06's band edges", "program": "VASP 6.6.1, with our DFT code for the band edges and the permittivity, and pydefect 0.10.1 for the correction"}, "notes": ["Charges from +2 to −2 were calculated, in a supercell of 48 atoms whose images lie 9.9 Å apart. There, at one mean-value k-point, away from Γ, VASP relaxed 18 defect structures with PBEsol, and then, with r²SCAN+rVV10, the best at each charge that the defect held. A relaxation stops, often at its first step in the second functional, once it is predicted to gain under 4 meV more in the first or 8 meV in the second, and that gain is counted. One that runs out of steps may have up to 50 meV left. The size correction (after Kumagai and Oba) uses a static permittivity of 15.6 to 16.8 by axis, from our DFT code's perturbation theory with r²SCAN. That functional gives this crystal a direct gap of only 0.31 eV, so the permittivity is a rough one, from a coarse k-mesh that avoids the points of high symmetry. Of two sites it is on the one that is lowest at a charge of 0, by 0.00 eV in PBEsol. Its other charges were started only there, and on another site its levels may differ.", "An electron that might trap itself beside it wasn't sought. Only the nearest neighbours are listed, so longer bonds may be left out."], "caution": "Some of these results are doubtful; see the notes after them.", "values": {"host_band_gap_eV": 0.89, "stable_charges": [0], "transition_levels": [], "formation_energy_with_fermi_level_at_valence_band_top_eV": {"+2": 0.65, "0": -0.09}, "formation_energy_with_fermi_level_in_mid_gap_eV": -0.09, "growth_for_these_energies": {"favours_the_defect": "most", "chemical_potentials_from_elements_at_0_K_eV": {"Cd": -1.57, "Hg": -0.48}, "in_equilibrium_with": ["the phases into which the crystal would decompose, in its place", "solid CdS from the Materials Project", "solid HgS from the Materials Project"]}}, "structure": {"cell": {"a": 8.323, "b": 7.209, "c": 6.791}, "sites": [["Hg", "2a", 0, 0.1672, 0], ["Hg", "4b", 0.2497, 0.3333, 0.4999], ["Cd", "2a", 0, 0.8327, 0.4997], ["S", "2a", 0, 0.1641, 0.6231], ["S", "2a", 0, 0.8332, 0.1262], ["S", "4b", 0.2486, 0.6673, 0.6229]], "relaxed_in": "r²SCAN+rVV10", "starting_structure": "a calculated one from the Alexandria database"}, "ground_state": {"method": "r²SCAN+rVV10", "program": "our DFT code", "energy_above_hull_meV_per_atom": 36, "magnetic_order": "none"}, "notes_on_the_results": {"notes": ["Aligned by the mean electrostatic potential, HSE06's valence-band top lies 0.34 eV below r²SCAN+rVV10's, and its conduction-band bottom 0.29 eV above r²SCAN+rVV10's, whose gap is 0.26 eV with the supercell's settings. These values leave out spin–orbit coupling, which narrows the ground state's gap by 0.04 eV. Unless it is said below, a deep level stays put while those edges move, so its depth changes by that edge's shift.", "The defect is neutral at every Fermi level, with no level in the gap. No positive state was found to be stable in the gap (though the crossing (+2/0) lies only 0.37 eV inside the valence band).", "At a charge of 0, it has 4 S at 2.54 Å, where Hg had 4 S at 2.55 Å.", "At a charge of +2 it or the atoms near it can rearrange, but the best such structure that was found misses being stable by 0.74 eV where it comes nearest: it has 4 S at 2.40 to 2.92 Å, where Hg had 4 S at 2.55 Å, and lies 1.1 Å off the site, and one S atom has moved 1.2 Å towards the defect's site, and two S have formed a bond of 2.13 Å.", "These energies put the crystal 36 meV per atom above its competing phases of other formulas, so it is taken as level with them, which narrows the chemical potentials' range or fixes them.", "When neutral it costs about nothing, so it mixes freely with the host.", "Another form of this crystal is 1 meV per atom lower, so this one may be unstable to a distortion that this supercell can't hold.", "The remaining notes are on the crystal's structure and ground state.", "In r²SCAN+rVV10, a gap as narrow as this crystal's is often half the real one, or less."], "on_the_method": {"known_error": "This sort of defect wasn't checked systematically, but donors' levels deeper than 0.1 eV were 0.4 eV from measured ones on average, and anion vacancies' 0.6 eV; formation energies were 0.5 eV off for Schottky and Frenkel pairs, nearly all in halides, and a like calculation of neutral oxygen vacancies was 0.8 eV off."}}, "run_times": {"this_property": ["Our DFT code, r²SCAN single point, 2 runs (16 atoms): 17 s (24 k-points) and 50 s (96 k-points) on 4 vCPUs (AMD EPYC).", "Our DFT code, r²SCAN single point with band energies (16 atoms, 72 k-points, bands at 93 k-points): 28 s on 16 vCPUs (AMD EPYC).", "Our DFT code, r²SCAN single point with band energies (16 atoms, 72 k-points, bands at 4 k-points): 35 s on 4 vCPUs (AMD EPYC).", "Our DFT code, HSE06 single point (16 atoms, 54 k-points): 2.0 min on 32 vCPUs (AMD EPYC).", "Our DFT code, r²SCAN single point with band energies (16 atoms, 54 k-points, bands at 4 k-points): 30 s on 4 vCPUs (AMD EPYC).", "Our DFT code, r²SCAN DFPT permittivity and Born charges with their ground state (16 atoms, 24 k-points): 4.3 min on 16 vCPUs (AMD EPYC).", "Our DFT code, r²SCAN DFPT Γ-point phonons with their ground state (16 atoms, 24 k-points): 37 min on 16 vCPUs (AMD EPYC).", "pydefect, finite-size charge corrections, 14 runs: 2 to 4 s each on 4 vCPUs (AMD EPYC), summing to 30 s.", "Its runs, timed or not, include those on the perfect crystal, and any on an element, but not those behind its hull of competing phases."]}}